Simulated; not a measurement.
{"formula": "SrNi4Ga8", "space_group": "I4/mmm", "property": "Bader charges", "method": {"name": "r²SCAN, with Bader's analysis of the density", "program": "our DFT code", "known_error": "In our tests on over 100 crystals, our DFT code's and VASP's mean charges of an element differed by 0.01 e in the median, and by about 0.3 e at most, in perchlorates, where our DFT code's match a calculation with all the electrons."}, "notes": ["A Bader charge is not an oxidation state: in a salt it's usually smaller, and in an alloy it also counts how the atoms share the space.", "Our own script averages the atoms' charges, and gives any maximum of the density on a bond between two like atoms of a non-metal or metalloid to those atoms.", "Electrons between the atoms, as in an electride, count as an atom's unless the density has a maximum there."], "structure": {"cell": {"a": 8.619, "c": 5.124}, "sites": [["Sr", "2a", 0, 0, 0], ["Ni", "8f", 0.25, 0.25, 0.25], ["Ga", "8i", 0.3456, 0, 0], ["Ga", "8j", 0.2721, 0.5, 0]], "relaxed_in": "r²SCAN", "starting_structure": "a calculated one from the Alexandria database"}, "values": {"mean_charges_e": {"Sr": 1.25, "Ni": -0.39, "Ga": 0.04}, "mean_basin_volumes_Å3": {"Sr": 16.2, "Ni": 13.4, "Ga": 15.1}}, "ground_state": {"method": "r²SCAN", "program": "our DFT code", "energy_above_hull_meV_per_atom": 114, "magnetic_order": "none"}, "run_times": {"this_property": ["Our DFT code, r²SCAN single point with Bader charges (13 atoms, 500 k-points): 86 s on 4 vCPUs (Intel Xeon)."]}}